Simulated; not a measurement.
{"formula": "SnTe", "space_group": "Fm-3m", "property": "Seebeck coefficient against doping and temperature", "of": {"carriers": "electrons"}, "method": {"name": "Boltzmann equation at a constant relaxation time, on HSE06's bands with spin–orbit coupling, as our own script fitted them to its levels and r²SCAN's", "program": "The DFT code and BoltzTraP2 26.3.1", "known_error": "In our tests on 16 doped crystals with gaps under 1 eV in r²SCAN, it missed 66 measured coefficients by 20 μV/K in the median, and nine in ten by under 70."}, "notes": ["BoltzTraP2 interpolated the bands from 294 k-points that symmetry leaves distinct, and misses further points near the edges by about 3 meV.", "The undoped values hang on the gap, and the coefficient above all on the assumption that electrons and holes have the same relaxation time.", "Each mass is that of one parabolic band with as many electrons and the same conductivity or Seebeck coefficient. Those are of the electrons alone, and count the undoped crystal's own among them.", "While one sign of carrier conducts, the coefficient depends on how the relaxation time changes with energy, and not on its length. The second set of values has scattering in proportion to the density of states, which in doped crystals missed measurements by more, nearly always falling short, and sometimes had the wrong sign.", "Doping only moves the Fermi level in the static crystal's bands, which is crude at 10²¹ per cm³. Phonon drag and polarons are left out, and whether the crystal can be so doped or so heated isn't calculated.", "The remaining notes are on the crystal's structure and ground state.", "The ground state's two gaps alone don't show whether spin–orbit coupling has inverted the bands."], "caution": "Some of these results are doubtful; see the notes after them.", "structure": {"cell": {"a": 6.33}, "sites": [["Sn", "4a", 0, 0, 0], ["Te", "4b", 0.5, 0.5, 0.5]], "relaxed_in": "r²SCAN+rVV10", "starting_structure": "a measured one from the Crystallography Open Database"}, "values": {"net_doping_per_cm3": [1e+18, 1e+19, 1e+20, 1e+21], "seebeck_coefficient_microvolt_per_K": {"300 K": [-119, -182, -101, -52], "600 K": [47, -162, -186, -102], "900 K": [53, -26, -238, -147]}, "seebeck_coefficient_with_scattering_by_density_of_states_microvolt_per_K": {"300 K": [68, -18, -40, -13], "600 K": [99, 88, -37, -27], "900 K": [78, 83, 18, -42]}, "conductivity_over_relaxation_time_1e18_per_ohm_m_s": {"300 K": [0.41, 1.9, 15, 130], "600 K": [2.2, 2.4, 14, 130], "900 K": [6.1, 5.9, 15, 130]}, "undoped_seebeck_coefficient_microvolt_per_K": {"300 K": 100, "600 K": 72, "900 K": 62}, "undoped_seebeck_coefficient_with_scattering_by_density_of_states_microvolt_per_K": {"300 K": 139, "600 K": 96, "900 K": 77}, "undoped_conductivity_over_relaxation_time_1e18_per_ohm_m_s": {"300 K": 0.42, "600 K": 2.3, "900 K": 6.2}, "undoped_carriers_of_each_sign_per_cm3": {"300 K": 4e+17, "600 K": 3.5e+18, "900 K": 1.3e+19}, "fermi_level_above_the_conduction_band_bottom_eV": {"300 K": [-0.02, 0.05, 0.16, 0.4], "600 K": [-0.07, -0.01, 0.13, 0.39], "900 K": [-0.09, -0.06, 0.08, 0.36]}, "conductivity_mass_in_electron_masses": {"300 K": [0.11, 0.15, 0.19, 0.22], "600 K": [0.17, 0.18, 0.2, 0.22], "900 K": [0.19, 0.2, 0.2, 0.22]}, "seebeck_mass_in_electron_masses": {"300 K": [0.25, 0.39, 0.79, 1.8], "600 K": [0.64, 0.68, 0.93, 1.9], "900 K": [1.0, 1.1, 1.2, 2.0]}, "highest_power_factor_over_relaxation_time_1e10_W_per_m_K2_s": {"300 K": 35, "600 K": 140, "900 K": 280}, "doping_at_that_power_factor_per_cm3": {"300 K": 1e+21, "600 K": 1e+21, "900 K": 1e+21}, "seebeck_coefficient_at_that_power_factor_microvolt_per_K": {"300 K": -52, "600 K": -102, "900 K": -147}, "with_a_coefficient_of_at_least_100_microvolt_per_K": {"highest_power_factor_over_relaxation_time_1e10_W_per_m_K2_s": {"300 K": 15}, "doping_at_that_power_factor_per_cm3": {"300 K": 1e+20}, "seebeck_coefficient_at_that_power_factor_microvolt_per_K": {"300 K": -101}}, "gap_of_these_bands_eV": 0.06}, "ground_state": {"method": "r²SCAN+rVV10", "program": "dft", "energy_above_hull_meV_per_atom": 0, "magnetic_order": "none"}, "notes_on_the_results": {"notes": ["The bands are r²SCAN's, corrected by a fit to HSE06's own levels at 58 k-points. Near the edges the fit misses a point that is left out of it by about 7 meV, on average.", "The bands have a gap of 0.06 eV, against a gap of 0.15 eV in r²SCAN with spin–orbit coupling. A narrow gap or an overlap can change much with the method, and these results with it.", "Within 0.3 eV of their bottom, the conduction bands have minima at L (4 valleys). Valleys with a barrier of under 15 meV between them count as one.", "If the real crystal has a gap, even HSE06 may leave it too narrow or closed, since the structure was relaxed without one, which can move the bonds that set it.", "The undoped crystal's own electrons and holes change the coefficient by 10 μV/K or more up to 10¹⁸ per cm³ at 300 K, up to 10¹⁹ at 600 K and up to 10²⁰ at 900 K, and the second set's often at heavier doping and lower temperature too. Those values, of which some even have their sign reversed, hang on the gap, and on giving electrons and holes the same relaxation time.", "The highest power factor is sought among the dopings of 10¹⁷ to 10²¹ per cm³ that give the coefficient the carriers' own sign, and leave the Fermi level within 0.5 eV of the gap. At 300, 600 and 900 K it is still rising at one of those limits. At 300 K its coefficient is under 100 μV/K in size, so the carriers' own conduction of heat would leave a poor thermoelectric.", "The remaining notes are on the crystal's structure and ground state.", "The ground state's bands, in r²SCAN+rVV10, touch or overlap only slightly, and that functional can close a real gap."]}, "run_times": {"this_property": ["r²SCAN single point, 2 runs (2 atoms): 1 s (5×5×5 k-mesh) and 2 s (9×9×9 k-mesh) on 4 vCPUs (Intel Xeon).", "r²SCAN single point with band energies, 4 runs (2 atoms, 7×7×7 k-mesh): from 1 s (bands at 3 k-points) to 10 s (bands at 73 k-points) on 4 vCPUs (Intel Xeon), summing to 19 s.", "r²SCAN+SOC single point with band energies, 5 runs (2 atoms, 7×7×7 k-mesh): from 5 s (bands at 10 k-points) to 25 s (bands at 239 k-points) on 4 vCPUs (AMD EPYC), summing to 81 s.", "Gaussian-process model of a hybrid's correction to the bands, 3 runs: 2 s each on 4 vCPUs (AMD EPYC), summing to 6 s.", "HSE06+SOC single point with band energies, 2 runs (2 atoms, 5×5×5 k-mesh, light settings): 1.8 min (bands at 20 k-points) and 2.8 min (bands at 28 k-points) on 16 vCPUs.", "BoltzTraP2, band interpolation and Boltzmann transport (2 atoms, 4 bands, 294 irreducible k-points): 19 s on 4 vCPUs (AMD EPYC).", "BoltzTraP2, band interpolation and search for valleys (2 atoms, 4 bands, 294 irreducible k-points): 21 s on 4 vCPUs (AMD EPYC).", "Together these used 84 vCPU-minutes."]}}